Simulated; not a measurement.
{"formula": "Y6ZnIn2", "space_group": "P-62m", "property": "electric field gradients and quadrupole couplings", "method": {"name": "r²SCAN", "program": "dft", "known_error": "In our tests on 74 crystals, none a known magnet or with a U, 83 quadrupole couplings lay typically 10% from the measured ones, but small ones can be far off, and in four salts with nearly degenerate d orbitals Fe's Mössbauer splittings were mostly 1.6 to 3 times too large."}, "notes": ["The gradients are for atoms at rest. Vzz is the tensor's principal value of largest size. A coupling is the size of eQVzz/h, for the isotope's tabulated quadrupole moment Q (Stone, IAEA, INDC(NDS)-0833, 2021). A site's number counts its element's sites in the structure's order.", "Spin–orbit coupling is left out, which can move the gradients at and beside In. In our tests it moved some heavy elements' by next to nothing, and Bi's in Bi₂Se₃ by over half.", "The gradients are those of the magnetic state, whose order, uneven filling of the orbitals or slight distortion can give a site a gradient or an asymmetry that the structure's symmetry forbids. Where it makes a site's atoms differ, the largest is given. An NQR line leaves out the hyperfine field of that order, which would split it.", "The remaining notes are on the crystal's structure and ground state.", "r²SCAN can give a metal moments that are too large, or that the real one lacks, and can choose the wrong order."], "caution": "Some of these results are doubtful; see the notes after them.", "values": {"sites": {"Y1": {"Vzz_1e21_V_per_m2": -3.44, "asymmetry": 0.39}, "Y2": {"Vzz_1e21_V_per_m2": -2.48, "asymmetry": 0.01}, "Zn": {"Vzz_1e21_V_per_m2": 3.62, "asymmetry": 0.0, "isotope": "67Zn", "quadrupole_coupling_size_MHz": 10.7, "highest_NQR_line_MHz": 3.21}, "In": {"Vzz_1e21_V_per_m2": 17.6, "asymmetry": 0.0, "Vzz_axis": "along c", "isotope": "115In", "quadrupole_coupling_size_MHz": 329, "highest_NQR_line_MHz": 54.8}}}, "structure": {"cell": {"a": 8.682, "c": 3.936}, "sites": [["Y", "3f", 0.4017, 0, 0], ["Y", "3g", 0.7483, 0, 0.5], ["Zn", "1a", 0, 0, 0], ["In", "2d", "1/3", "2/3", 0.5]], "relaxed_in": "r²SCAN", "starting_structure": "a calculated one from the Alexandria database"}, "ground_state": {"method": "r²SCAN", "program": "dft", "energy_above_hull_meV_per_atom": 0, "magnetic_order": "ferromagnetic"}, "notes_on_the_results": {"notes": ["By Löwdin's projections, In's p orbital along the axis of Vzz holds 0.74 electrons, and the two across it 1.01 each on average. These counts move charge from anions to cations, so they compare only between sites with like neighbours, and to about 0.03 electron. In our tests such counts followed large changes of a gradient, but not always those of about 10%.", "At Y1, Y2 and Zn, a coarser mesh of k-points may change the gradient by up to a quarter, or by 0.04 × 10²¹ V/m² where it is small."]}, "run_times": {"this_property": ["r²SCAN single point with electric field gradients, 2 runs (9 atoms, spin-polarised): 71 s (1,024 k-points) and 95 s (2,100 k-points) on 16 vCPUs (AMD EPYC).", "r²SCAN single point (9 atoms, 468 k-points, spin-polarised): 2.2 min on 4 vCPUs (AMD EPYC).", "Together these used 53 vCPU-minutes."]}}